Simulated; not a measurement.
{"series": "CH3* → CH2* + H* on Rh(211)", "what_changes": "the layer that covers the face", "about": "These values are gathered from the members' own records, and the series may have further members that aren't given here. A pair of members is compared in the methods that have both. The methods disagree on it if two put it in opposite orders, each by more than any stated margin, and it's otherwise too close to tell if one is within that margin. Signs are counted likewise. A percentage is null where the mean size is within the margin. Agreement between methods doesn't show that they're right.", "quantities": [{"quantity": "the top above the reactants, in eV", "methods_and_checks": ["Plane-wave PAW DFT. rev-vdW-DF2 made the structures and vibrations, from starts that learned potentials proposed, and r²SCAN+rVV10, optB88-vdW and RPBE are single points on those structures. optB88-vdW is close kin to rev-vdW-DF2, so their agreement shows little. RPBE has no dispersion, so it binds large fragments too weakly, to the slab and to each other. A star marks what is adsorbed. Energies are electronic, with no zero-point energy unless they say so. PET-MAD ran with D3 dispersion. A covered cell keeps its whole layer, and no barrier to getting through that is counted. Against 15 barriers of small molecules on Ru, Rh, Ir and NiAl, derived from measurements (three are those of functionals that match molecular beams, one of them RPBE), the mean absolute error was 0.41 eV (46% of the mean size) in rev-vdW-DF2, 0.50 (55%) in r²SCAN+rVV10, 0.35 (39%) in optB88-vdW and 0.16 (18%) in RPBE. On average rev-vdW-DF2 put the 7 from the gas 0.56 eV (77%) too low, the 5 splittings on the surface 0.29 eV (31%) too low and the 3 recombinations 0.28 eV (22%) too high. In rev-vdW-DF2, 29 differences between them of over 0.2 eV (0.87 on average) were 58% off, and 86% had the right sign. So rev-vdW-DF2 missed our pass mark (0.2 eV and 25%, with differences under 50% off and 85% right in sign). RPBE met it. Trends between faces are barely tested. No measured case had a halogen, a precursor or a large ligand, or was on Mo or a silicide. That check is of clean faces. Among spectators only two values were checked, water's binding among O on Ru and CO's barrier to burning among O on Rh (with 0.44 of a layer, against the measured 0.5), and the mean absolute error was 0.18 eV (20% of the mean size) in rev-vdW-DF2, 0.33 (37%) in r²SCAN+rVV10, 0.18 (21%) in optB88-vdW and 0.27 (30%) in RPBE. These are too few for a pass."], "members": [{"member": "none", "rev-vdW-DF2": 0.4, "r²SCAN+rVV10": 0.41, "optB88-vdW": 0.42, "RPBE": 0.42}, {"member": "CH3*, 8 in the cell, or 7.5 a nm²", "note": "Its own record lists doubts. ", "rev-vdW-DF2": 0.36, "r²SCAN+rVV10": 0.3, "optB88-vdW": 0.48, "RPBE": 0.44}], "agreement": {"margin": 0.05, "all methods but RPBE": {"on_each_member's_sign": {"agree": 2, "disagree": 0}, "on_each_pair's_order": {"agree": 0, "disagree": 1}}, "all methods": {"on_each_member's_sign": {"agree": 2, "disagree": 0}, "on_each_pair's_order": {"agree": 0, "disagree": 1}}, "r²SCAN+rVV10 against rev-vdW-DF2": {"on_each_member's_sign": {"agree": 2, "disagree": 0}, "on_each_pair's_order": {"agree": 0, "disagree": 0, "too_close_to_tell": 1}, "mean_difference": -0.025, "mean_absolute_difference_as_percent_of_the_mean_size": 9.2, "mean_absolute_difference_in_changes_between_members_as_percent_of_their_mean_size": null}, "optB88-vdW against rev-vdW-DF2": {"on_each_member's_sign": {"agree": 2, "disagree": 0}, "on_each_pair's_order": {"agree": 0, "disagree": 0, "too_close_to_tell": 1}, "mean_difference": 0.07, "mean_absolute_difference_as_percent_of_the_mean_size": 18.4, "mean_absolute_difference_in_changes_between_members_as_percent_of_their_mean_size": null}, "RPBE against rev-vdW-DF2": {"on_each_member's_sign": {"agree": 2, "disagree": 0}, "on_each_pair's_order": {"agree": 0, "disagree": 0, "too_close_to_tell": 1}, "mean_difference": 0.05, "mean_absolute_difference_as_percent_of_the_mean_size": 13.2, "mean_absolute_difference_in_changes_between_members_as_percent_of_their_mean_size": null}}}]}